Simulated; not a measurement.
{"formula": "Rb2Ag4S3", "space_group": "C2/m", "property": "point defect", "of": {"defect": "Cl on S's site", "site": ["S", "4i", 0.3614, 0, 0.4596]}, "method": {"name": "HSE06 supercell at one k-point, with the atoms held where r²SCAN left them after a search in PBEsol, and corrected for its size", "program": "VASP 6.6.1, with our DFT code for the band gap and the permittivities, and pydefect 0.10.1 for the correction"}, "notes": ["Charges from +1 to −1 were calculated, in a supercell of 54 atoms whose images lie 11.1 Å apart. There, at one mean-value k-point, away from Γ, VASP relaxed 13 defect structures with PBEsol, and then, with r²SCAN, the best at each charge that the defect held. A relaxation stops, often at its first step in the second functional, once it is predicted to gain under 4 meV more in the first or 8 meV in the second, and that gain is counted. One that runs out of steps may have up to 50 meV left. The size correction (after Kumagai and Oba) uses a static permittivity of 8 to 22 by axis, from our DFT code's perturbation theory with r²SCAN. That functional gives this crystal a direct gap of only 0.44 eV, so the permittivity is a rough one, from a coarse k-mesh that avoids the points of high symmetry. Of three sites it is on the one that is lowest at a charge of +1, by 0.00 and 0.22 eV in PBEsol. Its other charges were started only there, and on another site its levels may differ.", "Only the nearest neighbours are listed, so longer bonds may be left out.", "A shallow level's depth isn't the hybrid's own, since the model takes its mass and permittivity from the study in r²SCAN.", "The remaining notes are on the crystal's structure and ground state.", "r²SCAN puts Cu's and Ag's filled d levels too high, so such a compound's gap is typically 0.6 to 1.1 eV too narrow, and can close."], "caution": "Some of these results are doubtful; see the notes after them.", "values": {"host_band_gap_eV": 0.94, "stable_charges": [1, 0], "transition_levels": [{"charges": "+1/0", "above_valence_band_eV": 0.92, "below_conduction_band_eV": 0.02, "kind": "shallow donor"}]}, "structure": {"cell": {"a": 18.093, "b": 4.3, "c": 11.851, "beta": 108.39}, "sites": [["Rb", "4i", 0.1688, 0, 0.3407], ["Rb", "4i", 0.3113, 0, 0.1581], ["Ag", "4i", 0.0841, 0, 0.5833], ["Ag", "4i", 0.0873, 0, 0.0079], ["Ag", "4i", 0.4813, 0, 0.8688], ["Ag", "4i", 0.4882, 0, 0.6258], ["S", "4i", 0.0324, 0, 0.7742], ["S", "4i", 0.347, 0, 0.8929], ["S", "4i", 0.3614, 0, 0.4596]], "relaxed_in": "r²SCAN", "starting_structure": "a calculated one from the Materials Project"}, "ground_state": {"method": "r²SCAN", "program": "our DFT code", "energy_above_hull_meV_per_atom": 1, "magnetic_order": "none"}, "notes_on_the_results": {"notes": ["VASP then ran HSE06 on three of the defect's structures and on the perfect cell, with the atoms held. Those are the states that were stable in r²SCAN or might become so, and the hybrid hasn't tested any other charge. The valence-band top is the perfect cell's highest level, moved by r²SCAN's step from its k-point to the true top, and the gap of 0.9 eV is HSE06's by our DFT code.", "As the Fermi level rises through the gap, the defect's charge goes from +1 to 0. (+1/0) is shallow: no deeper state of its electron was found, and a hydrogen-like model with a calculated band mass of 0.31 free-electron masses binds it by roughly 0.022 eV. No negative state was found to be stable in the gap (though the crossing (+1/−1) lies only 0.15 eV inside the conduction band).", "Counting from the valence-band top, the study from r²SCAN's energies, in the same gap, has (+1/0) shallow, about 0.022 eV from the conduction-band bottom by a hydrogen-like model.", "At a charge of +1, it has 4 Ag at 2.62 to 3.25 Å and 4 Rb at 3.19 to 3.46 Å, where S had 4 Ag at 2.48 to 3.19 Å and 4 Rb at 3.32 to 3.40 Å.", "In HSE06 some of the charge is in a band at a charge of 0, so that state is left out.", "These further numbers aren't settled. A state at a charge of 0 isn't counted, since some of the charge is in a band. If it is counted, then by HSE06's own states, at +1, 0 and −1, (+1/0) lies 0.28 eV inside the conduction band. The energy of so spread an electron depends on the cell. At its one k-point, the perfect crystal's lowest empty level lies 0.43 eV above the conduction-band bottom, and the electron gains up to 0.10 eV by exchange with itself."], "on_the_method": {"known_error": "Twenty donors' levels were 0.13 eV from measured ones on average, but the eight deeper than 0.1 eV were 0.3 off and the worst 1.2."}}, "run_times": {"this_property": ["Our DFT code, r²SCAN single point (18 atoms, 24 k-points): 15 s on 4 vCPUs (AMD EPYC).", "Our DFT code, HSE06 single point, 2 runs (18 atoms, 60 k-points): 3.3 to 4.1 min each on 32 vCPUs (AMD EPYC).", "Our DFT code, r²SCAN single point with band energies (18 atoms, 60 k-points, bands at 4 k-points): 25 s on 4 vCPUs (AMD EPYC).", "Our DFT code, r²SCAN DFPT permittivity and Born charges with their ground state (18 atoms, 25 k-points): 4.7 min on 16 vCPUs (AMD EPYC).", "Our DFT code, r²SCAN DFPT Γ-point phonons with their ground state (18 atoms, 25 k-points): 23 min on 16 vCPUs (AMD EPYC).", "pydefect, finite-size charge corrections, 14 runs: 2 to 3 s each on 4 vCPUs, summing to 39 s.", "Its runs, timed or not, include those on the perfect crystal, and the semilocal search for the defect's structures."]}}